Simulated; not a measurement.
{"formula": "CaCu3Sn2", "space_group": "C2/m", "property": "relaxed structure and formation energy", "method": {"name": "r²SCAN", "program": "dft", "known_error": "On alloys and other crystals with few anions or none in our tests, it missed measured formation enthalpies by 0.05 eV per atom and volumes by 1.5% on average. Its competing phases and elements may have used any of our builds. Put on one zero, their energies agreed within 0.13 meV per atom in nine of ten, but about one magnetic run in fifty ended in another state."}, "notes": ["A learned potential took the relaxation's first steps, and DFT finished it. No distortion of lower symmetry was looked for, except any that an order of spins or orbitals brings, so the crystal may be unstable against one.", "The values with spin–orbit coupling rest on a further run, with no atom moved. All the others leave it out.", "The hull is built from a list of measured and predicted phases of these elements, in the same method. Most of those were relaxed by a learned potential and then loosely by DFT, which in a few left the potential's cell as it was.", "In our tests the cohesive energies of 22 transition metals missed by 0.4 eV per atom on average, and a compound carries its elements' errors in proportion.", "The states at the Fermi level are averaged over about 0.1 eV.", "A label such as Cu1 counts that element's sites, in the structure's order.", "The formation energy is relative to fcc Ca, fcc Cu and grey Sn.", "Our list of phases has no other structure of this formula, so none was compared.", "r²SCAN puts grey tin, the reference for Sn, about 0.1 eV per atom too far below white tin, the metal (against the real difference in Mehl et al., arXiv:2010.07168). So a metal's formation energy can be about 0.1 eV too high for each Sn atom, as our fit to measured intermetallics also finds, with a wide scatter. That changes its energy above the hull only where elemental Sn is a competing phase."], "structure": {"cell": {"a": 16.482, "b": 4.31, "c": 7.502, "beta": 115.78}, "sites": [["Ca", "4i", 0.1507, 0, 0.0969], ["Cu", "4i", 0.0129, 0, 0.6693], ["Cu", "4i", 0.3003, 0, 0.5301], ["Cu", "4i", 0.4156, 0, 0.3803], ["Sn", "4i", 0.1814, 0, 0.6698], ["Sn", "4i", 0.4706, 0, 0.7875]], "relaxed_in": "r²SCAN", "before_relaxation": {"source": "a calculated one from the Alexandria database", "space_group": "C2/m", "cell": {"a": 16.699, "b": 4.374, "c": 7.545, "beta": 116.32}, "sites": [["Ca", "4i", 0.1501, 0, 0.0999], ["Cu", "4i", 0.0148, 0, 0.6728], ["Cu", "4i", 0.2996, 0, 0.5291], ["Cu", "4i", 0.4135, 0, 0.3709], ["Sn", "4i", 0.1812, 0, 0.6696], ["Sn", "4i", 0.47, 0, 0.7857]]}}, "values": {"formation_energy_eV_per_atom": -0.212, "energy_above_hull_meV_per_atom": 70, "cohesive_energy_eV_per_atom": 3.59, "band_gap_eV": 0.0, "states_at_fermi_level_per_eV_per_atom": 0.35, "unenhanced_sommerfeld_coefficient_mJ_per_K2_per_mol_of_atoms": 0.83, "density_g_per_cm3": 6.48, "volume_Å3_per_atom": 20.0, "magnetic_order": "none", "formation_energy_with_spin_orbit_eV_per_atom": -0.212, "band_gap_with_spin_orbit_eV": 0.0, "states_at_fermi_level_with_spin_orbit_per_eV_per_atom": 0.35, "dimensions_of_bonding": 3, "is_polar": false, "nearest_neighbours_Å": {"Cu–Cu": 2.39, "Cu–Sn": 2.54, "Ca–Cu": 3.02}, "neighbours": {"Ca": "4 Cu (1 at 3.02, 1 at 3.11 and 2 at 3.34 Å) and 7 Sn at 3.30 to 3.58 Å [1 more Sn at 4.10 Å]", "Cu1": "5 Cu (1 at 2.39, 2 at 2.56 and 2 at 2.98 Å), 4 Sn (2 at 2.54, 1 at 2.78 and 1 at 3.10 Å) and 1 Ca at 3.02 Å", "Cu2": "4 Sn (1 at 2.59, 1 at 2.63 and 2 at 2.72 Å), 3 Cu (1 at 2.60 and 2 at 2.64 Å) and 3 Ca (1 at 3.11 and 2 at 3.34 Å)", "Cu3": "6 Cu (4 at 2.56 to 2.60 and 2 at 2.98 Å) and 4 Sn (2 at 2.61, 1 at 2.68 and 1 at 2.78 Å)", "Sn1": "7 Cu at 2.59 to 3.10 Å and 3 Ca (2 at 3.34 and 1 at 3.45 Å) [1 more Ca at 4.10 Å]", "Sn2": "5 Cu at 2.54 to 2.78 Å, 1 Sn at 2.90 Å and 4 Ca (2 at 3.30 and 2 at 3.58 Å)"}, "lowest_mixture_of_other_formulas": [{"formula": "CaCu2Sn2", "space_group": "C2/m", "share_of_atoms": 0.833, "formation_energy_eV_per_atom": -0.338, "structure_is_from": "the Materials Project"}, {"formula": "Cu", "share_of_atoms": 0.167}], "energy_above_that_mixture_meV_per_atom": 70}, "notes_on_the_results": {"notes": ["No lower state came from starting with parallel spins."]}, "run_times": {"relaxation_and_ground_state": ["The learned potential PET-MAD, first guess at the structure, which DFT may not use (12 atoms): 22 s on 4 vCPUs (AMD EPYC).", "r²SCAN single point, 2 runs (12 atoms): 29 s (48 k-points, spin-polarised) and 38 s (135 k-points, light settings) on 4 vCPUs (Intel Xeon).", "r²SCAN single point, 3 runs (12 atoms): from 8 s to 17 s (both of those: 135 k-points, spin-polarised, light settings) on 16 vCPUs (Intel Xeon), summing to 40 s.", "r²SCAN relaxation, 2 runs (12 atoms): 25 s (160 k-points, 6 steps) and 25 s (384 k-points, 5 steps) on 16 vCPUs (Intel Xeon).", "r²SCAN single point with band energies (12 atoms, 192 k-points, bands at 282 k-points): 35 s on 16 vCPUs (Intel Xeon).", "r²SCAN single point with density of states (12 atoms, 80 k-points, 640-point k-mesh for the density of states): 14 s on 16 vCPUs (Intel Xeon).", "r²SCAN+SOC single point with density of states (12 atoms, 80 k-points, 640-point k-mesh for the density of states): 80 s on 16 vCPUs (Intel Xeon).", "Together these used 64 vCPU-minutes."]}}